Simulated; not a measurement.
{"formula": "Pb4ScTa3O13", "space_group": "R3m", "property": "spin–orbit splittings at the band edges", "method": {"name": "r²SCAN with spin–orbit coupling", "program": "dft", "known_error": "In our tests on 11 semiconductors with no atom heavier than tellurium, r²SCAN's split-off energies were typically 5% under the measured ones (in Carrier and Wei, arXiv:cond-mat/0403409), while its gaps are usually too narrow, and its spin splittings have had only one test against measurement (Sakano et al., arXiv:1205.3005)."}, "notes": ["The bands, and so the gap, were made self-consistent with spin–orbit coupling, with no atom moved.", "Coordinates of k are in the reciprocal axes of the conventional cell.", "The remaining notes are on the crystal's structure and ground state.", "The gap in r²SCAN is typically 20 to 30% too narrow, by our tests.", "With spin–orbit coupling a gap in r²SCAN is usually too narrow, so it needn't be nearer the real one than the gap without."], "structure": {"cell": {"a": 7.507, "c": 18.459}, "sites": [["Pb", "3a", 0, 0, 0], ["Pb", "9b", 0.1644, 0.8356, 0.8288], ["Sc", "3a", 0, 0, 0.5042], ["Ta", "9b", 0.1669, 0.8331, 0.3364], ["O", "3a", 0, 0, 0.8779], ["O", "9b", 0.1286, 0.8714, 0.6921], ["O", "9b", 0.1424, 0.8576, 0.446], ["O", "9b", 0.2017, 0.7983, 0.2368], ["O", "9b", 0.2056, 0.7944, 0.9893]], "relaxed_in": "r²SCAN", "starting_structure": "a guess, made by putting other elements into another crystal's structure, and relaxing or resizing it with learned potentials"}, "values": {"r²SCAN_gap_without_the_coupling_eV": 2.1, "r²SCAN_gap_with_the_coupling_eV": 1.98, "valence_top_at": "near k = (0.48, 0.04, 0.5)", "conduction_bottom_at": "Γ", "valence_spin_splitting_meV": 6, "valence_spin_splitting_coefficient_α_eV_Å": 0.09, "conduction_spin_splitting_meV": 0, "conduction_spin_splitting_coefficient_α_eV_Å": 0.12}, "ground_state": {"method": "r²SCAN", "program": "dft", "energy_above_hull_meV_per_atom": 0, "magnetic_order": "none"}, "notes_on_the_results": {"notes": ["Without the coupling, neither edge is a threefold level that lies clear of the other bands, so no split-off energy is given.", "Spins at the valence edge: the band's two branches lie 6.1 meV apart. The edge lies 0.035 Å⁻¹ from the zone-boundary point k = (0.5, 0, 0.5), where time reversal makes them meet, and under 1 meV higher than the band there. Near that point they part by 2αk, with a linear coefficient α of 0.09 eV Å along [0 1 0] and next to nothing across it. The spins keep mostly to one axis, roughly along [3 1 −1]. Their component along it makes up 92% of their squared length, with each direction of k weighted by its splitting squared. The points that are equivalent to it, or nearly, have other axes, and over them all the share is 44%. Rashba's pattern makes up 61% of the spins' squared length, with the same weights.", "Spins at the conduction edge: the band's two branches lie within 1 meV of each other. Near Γ they part by 2αk, with a linear coefficient α of 0.12 eV Å across [0 0 1] and next to nothing along it. The spins circle round the point at right angles to k, in Rashba's pattern. Their component along any one axis makes up at most 50% of their squared length, with each direction of k weighted by its splitting squared. Rashba's pattern makes up 100% of the spins' squared length, with the same weights."]}, "run_times": {"this_property": ["r²SCAN+SOC single point with band energies (21 atoms, 3×3×3 k-mesh, with a search for the band edges over many further k-points): 84 s on 16 vCPUs (Intel Xeon)."]}}